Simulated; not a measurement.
{"formula": "As2Se3", "space_group": "C2/m", "property": "a dopant's or impurity's charge states, levels and formation energy", "of": {"defect": "La on As's site", "site": ["As", "4i", 0.1153, 0, 0.4327]}, "series": ["Guests on As's site in As2Se3 (C2/m)", "La on As's site in different crystals"], "results": {"r²SCAN+rVV10": {"method": {"name": "r²SCAN+rVV10 supercell at one k-point, searched from several starting structures in PBEsol, corrected for its size, and set against HSE06's band edges, with the energies of the states that are stable or nearly so from a larger supercell of 100 atoms at four k-points", "program": "VASP 6.6.1 for the supercells and the alignment of the band edges, and our DFT code for the host's permittivities, gap in HSE06 and competing phases, with our own scripts for the search, the relaxations and the size correction", "known_error": "As it's run here, against 16 measured levels of s and p elements on a site (12 in Si or Ge), this method was 0.09 eV off on average, or 7% of the gap (34% at worst), where guessing mid-gap is 31% off. That passed our mark. It gave no value for 2 more. For impurities of all sorts it missed our pass mark in Ge, since it lacked over a fifth of the levels and it often mistook the change from one guest to another: 29 levels were 24% of the gap off on average, and mostly too high. The tests of the method as it's run here weren't blind: the calculation, and our rules for which values count, were refined after results on those cases had been seen, though nothing was fitted to them. Formation energies were checked only for 8 interstitial 3d metals in Si, and were 0.43 eV (16%) from measured ones on average, and mostly too low.", "formation_energies": "They are VASP's, all lowered by 0.02 eV, which is our DFT code's difference from it on single points at a charge of 0, each with its own elements. That is because VASP's PAW files here are lighter."}, "values": {"host_band_gap_in_HSE06_eV": 1.06, "stable_charges": [0], "transition_levels": [], "formation_energy_with_fermi_level_at_valence_band_top_eV": {"0": 0.7}, "formation_energy_with_fermi_level_in_mid_gap_eV": 0.7, "growth_for_these_energies": {"favours_the_defect": "most", "chemical_potentials_from_elements_at_0_K_eV": {"La": -5.7, "As": 0.0}, "in_equilibrium_with": ["elemental As", "solid LaSe₂ from the Materials Project"]}}, "bader_charges": {"method": "Bader's partition of r²SCAN+rVV10's density in our DFT code, on VASP's structures and spins, in units of e. They are usually much smaller than formal charges.", "by_the_cell's_charge": {"0": {"guest": 1.79, "atom_that_it_replaces": 0.54, "nearest_neighbours": [{"element": "As", "count": 1, "mean_charge": 0.41, "in_the_perfect_crystal": 0.54}, {"element": "Se", "count": 7, "mean_charge": -0.58, "in_the_perfect_crystal": -0.39}]}}}, "second_code": {"method": "Our DFT code repeated the stable states in r²SCAN+rVV10 as single points on VASP's structures and spins, with its own PAW files and its own energies of the elements. It then searched each for a lower electronic state, with the spin free and the atoms held. The structures, the band edges, any change in a larger supercell and any hydrogen-like estimate are taken from the first calculation, so those aren't checked.", "formation_energy_from_the_elements_in_mid_gap": {"VASP_eV": -4.98, "dft_eV": -5.0, "difference_as_percent": -0.4}, "search_by_charge": {"0": "It found no state more than 0.05 eV lower."}}}, "HSE06": {"method": {"name": "HSE06 supercell at one k-point, with the atoms relaxed from where r²SCAN+rVV10 left them after a search in PBEsol, and corrected for its size, with r²SCAN+rVV10's changes of energy in a larger supercell of 100 atoms at four k-points", "program": "Our DFT code, after the semilocal runs in VASP 6.6.1, with our own scripts for the search, the relaxations and the size correction", "known_error": "As it's run here, against 18 measured levels of s and p elements on a site (13 in Si or Ge), this method was 0.08 eV off on average, or 9% of the gap (36% at worst), and mostly too high, where guessing mid-gap is 32% off. That passed our mark. For impurities of all sorts it missed our pass mark in Ge, since it lacked over a fifth of the levels and it often mistook the change from one guest to another: 30 levels were 24% of the gap off on average, and mostly too high. The tests of the method as it's run here weren't blind: the calculation, and our rules for which values count, were refined after results on those cases had been seen, though nothing was fitted to them."}, "values": {"host_band_gap_eV": 1.02, "stable_charges": [0], "transition_levels": []}}, "DD-RSH-CAM": {"method": {"name": "DD-RSH-CAM supercell at one k-point, with the atoms relaxed from where r²SCAN+rVV10 left them after a search in PBEsol, and corrected for its size, with r²SCAN+rVV10's changes of energy in a larger supercell of 100 atoms at four k-points", "program": "Our DFT code, after the semilocal runs in VASP 6.6.1, with our own scripts for the search, the relaxations and the size correction", "known_error": "As it's run here, against 16 measured levels of s and p elements on a site (13 in Si or Ge), this method was 0.10 eV off on average, or 10% of the gap (42% at worst), and mostly too high, where guessing mid-gap is 31% off. That passed our mark. It gave no value for 2 more. For impurities of all sorts it missed our pass mark in Ge, since it lacked over a fifth of the levels and it often mistook the change from one guest to another: 30 levels were 23% of the gap off on average, and mostly too high. The tests of the method as it's run here weren't blind: the calculation, and our rules for which values count, were refined after results on those cases had been seen, though nothing was fitted to them."}, "values": {"host_band_gap_eV": 0.94, "stable_charges": [0], "transition_levels": []}}}, "agreement": "The functionals r²SCAN+rVV10, HSE06 and DD-RSH-CAM agree that this defect stays neutral, with no donor or acceptor level. These results aren't independent: the hybrids start from r²SCAN+rVV10's structures and spins, or from each other's, and try no other charge, and r²SCAN+rVV10 takes HSE06's band edges.", "formation_energy_from_the_elements_in_mid_gap": {"about": "The guest comes from its element at 0 K, and any atom that it replaces returns to its own, so no compound limits their chemical potentials. The Fermi level is in the middle of HSE06's gap, and each method has its own lowest charge there. The elements have r²SCAN's structures and magnetic orders in each method, but for weak moments and moves worth under 0.05 eV, and any change that r²SCAN found in a larger supercell is added in each. Unless it's noted otherwise, the r²SCAN and rev-vdW-DF2 values are VASP's, shifted by our DFT code's difference from it on single points in r²SCAN. The HSE06 value comes from the same code and supercells as its levels, with no dispersion forces. The rev-vdW-DF2 value comes from single points in VASP on r²SCAN's structures and spins, at each charge within 0.5 eV of the lowest in r²SCAN. HSE06's and rev-vdW-DF2's formation energies haven't been checked against measurements. HSE06's value rests on elemental La, and a hybrid is poorly suited to a metal with partly filled d bands.", "r²SCAN+rVV10": {"program": "VASP, shifted towards our DFT code", "charge": 0, "energy_eV": -5.0}, "HSE06": {"program": "our DFT code", "charge": 0, "energy_eV": -5.06, "by_charge_with_fermi_level_at_valence_band_top_eV": {"0": -5.06}}, "rev-vdW-DF2": {"program": "VASP, shifted towards our DFT code", "charge": 0, "energy_eV": -3.98}, "agreement": {"on_the_sign": "they agree", "spread_eV": 1.08, "spread_as_percent_of_the_mean_size": 23}}, "explaining_quantities": {"about": "These are for the first supercell, and the charges that came out stable, except those whose energy is only an estimate. Each functional relaxes from the last one's structure, and stops once it's predicted to gain under 8 meV more (16 in r²SCAN, after its first step), so distances may be a few hundredths of an Å off its own minimum, or still the last one's. One k-point can split bonds that should be equal, by as much as 6% for a soft centre in a narrow gap, and so a splitting of that size doesn't show a real distortion. A guest's move off its site may be false too. Orbitals are Kohn–Sham ones at the supercell's one k-point, which misses the band edges, and count from that functional's own valence-band top with no correction for the cell's charge, so they aren't transition levels. The nearest atoms needn't all be bonded.", "host_band_edges_on_r²SCAN+rVV10's_structure_with_the_mean_potentials_aligned": {"r²SCAN+rVV10": {"valence_band_top_eV": 0.0, "conduction_band_bottom_eV": 0.74}, "HSE06": {"valence_band_top_eV": -0.15, "conduction_band_bottom_eV": 0.91}}, "host_static_permittivity_in_r²SCAN_principal_values": [13.2, 77.5, 100.7], "r²SCAN+rVV10": {"moments_and_shares": "within VASP's atomic spheres", "nearest_atoms_of_the_replaced_atom_Å": {"Se": [2.4, 2.51, 2.51]}, "by_charge": {"0": {"nearest_atoms_Å": {"Se": [3.02, 3.04, 3.04, 3.07, 3.07, 3.16, 3.16], "As": [3.26]}, "guest_off_its_site_Å": 0.99, "largest_move_of_a_host_atom_Å": 0.97, "the_cell's_moment_μB": 0, "highest_filled_orbital": {"eV": -0.15, "percent_on_the_guest": 1}, "lowest_empty_orbital": {"eV": 1.2, "percent_on_the_guest": 4}}}}, "HSE06": {"moments_and_shares": "Hirshfeld's and Voronoi's, in our DFT code", "nearest_atoms_of_the_replaced_atom_Å": {"Se": [2.38, 2.49, 2.49]}, "by_charge": {"0": {"nearest_atoms_Å": {"Se": [3.01, 3.03, 3.03, 3.07, 3.07, 3.17, 3.17], "As": [3.25]}, "guest_off_its_site_Å": 1.0, "largest_move_of_a_host_atom_Å": 0.96, "the_cell's_moment_μB": 0, "highest_filled_orbital": {"eV": -0.19, "percent_on_the_guest": 1}, "lowest_empty_orbital": {"eV": 1.65, "percent_on_the_guest": 3}}}}, "DD-RSH-CAM": {"moments_and_shares": "Hirshfeld's and Voronoi's, in our DFT code", "nearest_atoms_of_the_replaced_atom_Å": {"Se": [2.39, 2.5, 2.5]}, "by_charge": {"0": {"nearest_atoms_Å": {"Se": [3.01, 3.03, 3.03, 3.06, 3.06, 3.17, 3.17], "As": [3.26]}, "guest_off_its_site_Å": 0.98, "largest_move_of_a_host_atom_Å": 0.94, "the_cell's_moment_μB": 0, "highest_filled_orbital": {"eV": -0.18, "percent_on_the_guest": 1}, "lowest_empty_orbital": {"eV": 1.5, "percent_on_the_guest": 3}}}}}, "structure": {"host": {"relaxed_in": "r²SCAN+rVV10", "relaxed_by": "our DFT code", "cell": {"a": 13.681, "b": 3.733, "c": 9.505, "beta": 94.74}, "sites": [["As", "4i", 0.1153, 0, 0.4327], ["As", "4i", 0.2954, 0, 0.8623], ["Se", "4i", 0.131, 0, 0.966], ["Se", "4i", 0.2728, 0, 0.3345], ["Se", "4i", 0.4666, 0, 0.7111]], "starting_structure": "a measured one from the Crystallography Open Database"}, "defect_in_r²SCAN+rVV10": {"supercell_vectors_Å": [[-0.808, 0.0, 9.471], [6.841, -9.333, 0.016], [6.841, 9.333, 0.016]], "the_16_nearest_atoms_from_the_guest_by_charge_Å": {"0": [["Se", 2.53, 0.0, -1.66], ["Se", 1.87, 1.96, 1.38], ["Se", 1.87, -1.96, 1.38], ["Se", -0.59, 2.09, -2.17], ["Se", -0.59, -2.1, -2.17], ["Se", -1.52, 2.04, 1.87], ["Se", -1.52, -2.05, 1.87], ["As", -3.25, 0.0, -0.27], ["As", 0.42, 3.85, -0.86], ["As", 0.42, -3.86, -0.86], ["As", 1.88, -1.81, -3.33], ["As", 1.88, 1.81, -3.33], ["As", 2.6, 0.0, 3.56], ["Se", 0.24, 0.0, 4.4], ["As", 4.14, 1.82, 0.53], ["As", 4.14, -1.83, 0.53]]}}}, "notes": {"on all the methods": ["Charges from +2 to −2 were calculated, in a supercell of 50 atoms whose images lie 9.5 Å apart. There, at one mean-value k-point, away from Γ, VASP relaxed 66 defect structures with PBEsol, and then, with r²SCAN+rVV10, the best at each charge that the defect held. A relaxation stops, often at its first step in the second functional, once it is predicted to gain under 4 meV more in the first or 8 meV in the second (16 after its first step), and that gain is counted. One that runs out of steps may have up to 50 meV left. The size correction (after Kumagai and Oba) uses a static permittivity of 13 to 101 by axis. Of the structures in PBEsol, 12 began from random distortions on the reported site, at a charge of 0, and one of these came to no usable end. Where PBEsol left other forms near the best there, the lowest few were relaxed in r²SCAN+rVV10 too. That stage found no clearly lower state that is counted. Each of two sites of As had its own search through the charges. The numbers here are for the site As1, on which the defect costs least in r²SCAN+rVV10, to within 0.1 eV, in mid-gap.", "The levels on the other site are only for information, and are from r²SCAN+rVV10's energies in the first supercell, counted from HSE06's valence-band top. On As2 it costs 0.71 eV more in mid-gap, and has (+2/0) at 0.05 eV; (0/−2) at 0.92 eV.", "An electron that might trap itself beside it wasn't sought.", "Only the nearest neighbours are listed, so longer bonds may be left out.", "An element's sites are numbered in the order in which the structure lists them.", "Every value leaves out spin–orbit coupling, which in r²SCAN+rVV10 hardly changes the host's gap.", "The host was relaxed with its symmetry kept. On a coarser k-mesh that both codes took, VASP's gap with the supercell's PAW files differs from our DFT code's in HSE06 by −0.013 eV (−1.2%), and in DD-RSH-CAM by +0.009 eV (+0.9%).", "DD-RSH-CAM's share of exact exchange comes from the electronic permittivity in r²SCAN, and wasn't made self-consistent. Fitted to the screening in the random-phase approximation on r²SCAN's bands, its inverse range is 1.22 Å⁻¹.", "The search can still miss a lower structure. In 91 settled defects of a random sample, twelve further random starting structures at each charge that they held lowered the least energy at some Fermi level by over 0.1 eV in 11, in r²SCAN's first supercell. The median of those falls was 0.4 eV (17% of the gap), and the largest 1.9 eV. Counting unstable charges too, 27 of 424 states fell by over 0.1 eV. This record's values include no such further random structures.", "To scale any error here, 0.1 eV is 9.4% of this crystal's gap in HSE06. The tests and other runs of ours that the methods' notes cite mostly used earlier builds of the programs."], "on r²SCAN+rVV10": ["Aligned by the mean electrostatic potential, HSE06's valence-band top lies 0.15 eV below r²SCAN+rVV10's, and its conduction-band bottom 0.17 eV above r²SCAN+rVV10's, whose gap is 0.74 eV with the supercell's settings. Unless it is said below, a deep level stays put while those edges move, so its depth changes by that edge's shift.", "With r²SCAN+rVV10, VASP also relaxed the states that are stable or nearly so in a larger supercell, of 100 atoms whose images lie 13.7 Å apart, and corrected them likewise. That changed their energies by +0.42 eV at 0. In that cell they and the perfect crystal were last relaxed with four k-points in place of one, which by itself changed their energies by up to 0.01 eV. The results include those changes, while the structures are the first cell's. Any other charge takes the change of the nearest one that was repeated. Counting from the valence-band top, the first cell alone gave no level in the gap. A still larger cell might move the formation energy by up to as much again, either way.", "The defect is neutral at every Fermi level, with no level in the gap.", "At a charge of 0, it has 7 Se at 3.02 to 3.16 Å and 1 As at 3.26 Å, where As had 5 Se at 2.42 to 3.19 Å, and lies 1.0 Å off the site, and one As atom has moved 1.0 Å off its site.", "Where La has a partly filled d or f shell, its levels are less sure, since r²SCAN misplaces such a shell.", "The chemical potentials rest on energies at 0 K in r²SCAN+rVV10, by our DFT code, of the elements, the host and any competing phases, each relaxed within its symmetry and searched for lower magnetic states in small cells. Those phases were picked from lists of known and predicted crystals by earlier calculations and learned potentials' estimates, so one may have been missed. Unmeasured cells that seem to be only the host with a little of the guest weren't counted.", "By these energies, which may misrank them, this crystal lies at least 14 meV per atom above another form of its formula. Competing phases that are at least four fifths that formula were raised by as much for that part of their atoms, or that difference would count many times over."], "on HSE06": ["Our DFT code then relaxed the perfect cell and one of the defect's structures in HSE06, on the same lattice but without dispersion forces. The perfect cell's atoms moved by up to 0.03 Å, which gained 0.09 eV, and the defect's structures were given the same moves beforehand. The valence-band top and the gap of 1.02 eV are HSE06's by our DFT code for the crystal's own cell, whose atoms were relaxed likewise, but on a k-mesh and with its symmetry kept. That narrowed the gap by 0.04 eV.", "At each structure's end our DFT code searched for a lower electronic state, with the net spin free. The atoms were held in that search, so it can miss a state that is lower only once they have moved. For the states that count it found none more than 0.03 eV lower.", "With r²SCAN+rVV10, VASP also relaxed the states that are stable or nearly so in a larger supercell, of 100 atoms whose images lie 13.7 Å apart, and corrected them likewise. That changed their energies by +0.42 eV at 0. In that cell they and the perfect crystal were last relaxed with four k-points in place of one, which by itself changed their energies by up to 0.01 eV. HSE06 wasn't run in that cell, and its energies at those charges are given the same changes. Any other charge takes the change of the nearest one that was repeated.", "The defect is neutral at every Fermi level, with no level found in the gap. No positive state was found to be stable in the gap. No negative state was found to be stable in the gap.", "Counting from the valence-band top, the study from r²SCAN+rVV10's energies, in HSE06's gap of 1.06 eV on r²SCAN's structure, has no level in the gap.", "At a charge of 0, it has 7 Se at 3.01 to 3.17 Å and 1 As at 3.25 Å, where As had 5 Se at 2.40 to 3.19 Å, and lies 1.0 Å off the site, and one As atom has moved 1.0 Å off its site.", "The defect's own relaxation in HSE06 gained 0.05 eV at 0.", "Where La has a partly filled d or f shell, its levels are less sure, since its starting structures and spins come from semilocal functionals, and a hybrid too can misplace such a shell."], "on DD-RSH-CAM": ["Our DFT code then relaxed the perfect cell and one of the defect's structures in DD-RSH-CAM, on the same lattice but without dispersion forces. The perfect cell's atoms moved by up to 0.02 Å, which gained 0.05 eV, and the defect's structures were given the same moves beforehand. The valence-band top and the gap of 0.94 eV are DD-RSH-CAM's by our DFT code for the crystal's own cell, whose atoms were relaxed likewise, but on a k-mesh and with its symmetry kept. That narrowed the gap by 0.02 eV. DD-RSH-CAM's share of exact exchange falls from 100% at short range to 6% at long range, which is the inverse of the crystal's electronic permittivity, and is half way between at 0.4 Å.", "At each structure's end our DFT code searched for a lower electronic state, with the net spin free. The atoms were held in that search, so it can miss a state that is lower only once they have moved. For the states that count it found none more than 0.03 eV lower.", "With r²SCAN+rVV10, VASP also relaxed the states that are stable or nearly so in a larger supercell, of 100 atoms whose images lie 13.7 Å apart, and corrected them likewise. That changed their energies by +0.42 eV at 0. In that cell they and the perfect crystal were last relaxed with four k-points in place of one, which by itself changed their energies by up to 0.01 eV. DD-RSH-CAM wasn't run in that cell, and its energies at those charges are given the same changes. Any other charge takes the change of the nearest one that was repeated.", "The defect is neutral at every Fermi level, with no level found in the gap. No positive state was found to be stable in the gap. No negative state was found to be stable in the gap.", "Counting from the valence-band top, the study from r²SCAN+rVV10's energies, in HSE06's gap of 1.1 eV, has no level in the gap.", "At a charge of 0, it has 7 Se at 3.01 to 3.17 Å and 1 As at 3.26 Å, where As had 5 Se at 2.41 to 3.18 Å, and lies 1.0 Å off the site, and one As atom has moved 0.9 Å off its site.", "The defect's own relaxation in DD-RSH-CAM gained 0.03 eV at 0.", "Where La has a partly filled d or f shell, its levels are less sure, since its starting structures and spins come from semilocal functionals, and a hybrid too can misplace such a shell."]}, "run_times": ["HSE06 single point, with a search for lower states, in our DFT code (50 atoms): 231 s on 8 vCPUs (AMD EPYC).", "HSE06 relaxation, with a search for lower states, in our DFT code, 2 runs (50 atoms): 121 to 323 s each on 8 vCPUs (AMD EPYC).", "HSE06 band edges of the host in our DFT code (10 atoms): 22 s on 16 vCPUs (AMD EPYC).", "HSE06 relaxation of the host's own cell in our DFT code (10 atoms): 69 s on 8 vCPUs (AMD EPYC).", "HSE06 band edges of the host in our DFT code (10 atoms): 39 s on 8 vCPUs (AMD EPYC).", "DD-RSH-CAM single point, with a search for lower states, in our DFT code (50 atoms): 186 s on 8 vCPUs (AMD EPYC).", "DD-RSH-CAM relaxation, with a search for lower states, in our DFT code, 2 runs (50 atoms): 165 to 304 s each on 8 vCPUs (AMD EPYC).", "DD-RSH-CAM band edges of the host in our DFT code (10 atoms): 30 s on 16 vCPUs (AMD EPYC).", "DD-RSH-CAM relaxation of the host's own cell in our DFT code (10 atoms): 66 s on 8 vCPUs (AMD EPYC).", "DD-RSH-CAM band edges of the host in our DFT code (10 atoms): 181 s on 8 vCPUs (Intel Xeon).", "HSE06 single point of a reference in our DFT code, 2 runs (2 to 4 atoms): 28 to 62 s each on 8 vCPUs (AMD EPYC).", "r²SCAN+rVV10 single point, with a search for lower states, in our DFT code, 2 runs (50 atoms): 43 to 95 s each on 8 vCPUs (AMD EPYC, Intel Xeon).", "r²SCAN+rVV10 single point of a reference in our DFT code, 2 runs (2 to 4 atoms): 6 to 7 s each on 8 vCPUs (AMD EPYC, Intel Xeon)."]}